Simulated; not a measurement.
{"formula": "V3Ir", "space_group": "Pm-3n", "property": "lattice thermal conductivity", "of": {"temperature_K": 300}, "method": {"name": "the phonons' Boltzmann equation with three-phonon, four-phonon and isotope scattering but none by electrons, and wave-like tunnelling between branches, on forces from r²SCAN", "program": "The DFT code, phono3py 4.13 and FourPhonon 1.3, with our own scripts for the force constants", "known_error": "In our test on six metals, against the lattice's part in published calculations that have the electrons' scattering, three came within 15% and three were about 2 to 4 times too high, and four carbides and nitrides that we checked for their high values were 4 to 9 times too high."}, "notes": ["The conductivity is a mean over directions, for the perfect lattice as it is at 0 K, whether or not that survives to this temperature.", "The force constants were fitted to the forces in 62 randomly displaced supercells, without the long-range forces of Born charges, which need a gap.", "In r²SCAN the crystal has no gap, or one of under 0.1 eV. Heat that electrons carry, which is most of a good metal's, is left out, and so is their scattering of phonons. In our test, InAs, InSb and black phosphorus, whose calculated gaps are under 0.1 eV, came within 13% of their measured conductivities. Cu, TiC and θ-TaN came within 15% of the lattice's part in published calculations that have that scattering, but W was 4 times as high. Al was about 2 to 3.5 times as high as published even without it.", "The strongest bonds set the cubic forces' share, which says little of a loosely held atom.", "The carriers' medians are weighted by the heat that each mode carries, and that of the free path needn't be the product of the other two. These medians follow whichever modes still carry the heat, so more scattering can raise them.", "Branches are counted from the lowest at each wavevector.", "The phonons' mesh has 1,331 wavevectors, and a listed mode's share of the heat is that of all its equivalent wavevectors together. The modes nearest Γ also stand for the longer waves that the mesh misses, so their shares, and those of the lowest frequencies, depend on the mesh.", "Tunnelling between branches is in the conductivity, and is left out of the shares of the heat and of the medians. Tunnelling isn't calculated again for any figure in grains, with one isotope or without four-phonon scattering.", "The grains' walls are taken to scatter every phonon.", "The heat capacity and the diffusivity too are the vibrations' alone.", "The supercells' electrons are smeared by 0.2 eV, which weakens any anomaly that comes from the Fermi surface.", "Wavevectors q are in the reciprocal axes of the conventional cell.", "The values leave out spin–orbit coupling."], "caution": "Some of these results are doubtful; see the notes after them.", "values": {"conductivity_W_per_m_K": 44, "isotopically_pure_conductivity_W_per_m_K": 44, "conductivity_in_100_nm_grains_W_per_m_K": 23, "lattice_thermal_diffusivity_mm2_per_s": 16, "isochoric_heat_capacity_MJ_per_m3_K": 2.79, "heat_carriers": {"median_free_path_nm": 65, "median_speed_km_per_s": 2.7, "median_lifetime_ps": 32, "percent_of_heat_capacity_that_carries_half_the_heat": 3.6}, "frequency_below_which_heat_is_carried_cm-1": {"50%": 105, "90%": 250}, "percent_of_heat_by_frequency_cm-1": {"0 to 50": 18, "50 to 100": 30, "100 to 150": 24, "150 to 200": 6, "200 to 250": 13, "250 to 300": 8, "over 300": 2}, "percent_of_heat_by_branch": {"1": 24, "2": 18, "3": 23, "4": 3, "5": 3, "6": 1, "7 to 24": 29}, "modes_that_carry_the_most_heat": [{"branch": 3, "at": "q = (1/11, 1/11, 0)", "equivalent_wavevectors": 12, "frequency_cm-1": 55, "speed_km_per_s": 5.9, "lifetime_ps": 91, "percent_of_heat": 4.1}, {"branch": 1, "at": "q = (1/11, 0, 0)", "equivalent_wavevectors": 6, "frequency_cm-1": 20, "speed_km_per_s": 3.2, "lifetime_ps": 410, "percent_of_heat": 3.1}, {"branch": 2, "at": "q = (1/11, 0, 0)", "equivalent_wavevectors": 6, "frequency_cm-1": 20, "speed_km_per_s": 3.2, "lifetime_ps": 410, "percent_of_heat": 3.1}, {"branch": 3, "at": "q = (1/11, 0, 0)", "equivalent_wavevectors": 6, "frequency_cm-1": 42, "speed_km_per_s": 6.4, "lifetime_ps": 100, "percent_of_heat": 3.1}, {"branch": 1, "at": "q = (1/11, 1/11, 0)", "equivalent_wavevectors": 12, "frequency_cm-1": 29, "speed_km_per_s": 3.1, "lifetime_ps": 200, "percent_of_heat": 2.5}, {"branch": 3, "at": "q = (2/11, 1/11, 1/11)", "equivalent_wavevectors": 24, "frequency_cm-1": 91, "speed_km_per_s": 5.0, "lifetime_ps": 42, "percent_of_heat": 2.0}, {"branch": 1, "at": "q = (2/11, 1/11, 0)", "equivalent_wavevectors": 24, "frequency_cm-1": 45, "speed_km_per_s": 3.0, "lifetime_ps": 110, "percent_of_heat": 2.0}, {"branch": 3, "at": "q = (1/11, 1/11, 1/11)", "equivalent_wavevectors": 8, "frequency_cm-1": 66, "speed_km_per_s": 5.5, "lifetime_ps": 84, "percent_of_heat": 2.0}], "heat_capacity_weighted_anharmonic_linewidth_percent_of_frequency": 0.16, "cubic_forces_at_classical_thermal_displacements_percent_of_harmonic": 9, "four_phonon_percent_of_heat_carrying_phonons_scattering": 4, "tunnelling_percent_of_conductivity": 1}, "structure": {"cell": {"a": 4.756}, "sites": [["V", "6c", 0.25, 0, 0.5], ["Ir", "2a", 0, 0, 0]], "relaxed_in": "r²SCAN", "starting_structure": "a measured one from the Crystallography Open Database"}, "ground_state": {"method": "r²SCAN", "program": "dft", "energy_above_hull_meV_per_atom": 0, "magnetic_order": "none"}, "notes_on_the_results": {"notes": ["Its phonons live so long that scattering by electrons, which is left out, may well dominate. So the conductivity may be several times too high, and fall too fast with temperature.", "The conductivity would be 4% higher without four-phonon scattering, and 2% lower in the relaxation-time approximation.", "Our own correction for the longest sound waves, which phono3py's mesh samples poorly, gives 8% of the conductivity.", "A separate calculation of its harmonic spectrum, by frozen waves, found no imaginary mode at its own wavevectors.", "The remaining notes are on the crystal's structure and ground state.", "Learned potentials relaxed some other structures of this formula and put them higher, and DFT didn't calculate them, so one may still be lower."]}, "run_times": {"this_property": ["Drawing of randomly displaced supercells: 1 s on 4 vCPUs (Intel Xeon).", "r²SCAN single point, 66 runs: from 13 s (24 atoms, 48 k-points) to 4.3 min (40 atoms, 128 k-points) on 16 vCPUs, summing to 47 min.", "phono3py and FourPhonon, phonon Boltzmann transport with three-phonon scattering and randomly sampled four-phonon processes, after a fit of force constants to given forces (8 atoms, 1,331 three-phonon q-points): 65 s on 16 vCPUs (AMD EPYC).", "Together these used 13 vCPU-hours."]}}